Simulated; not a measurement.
{"formula": "CdCl2", "space_group": "R-3m", "property": "band gap under pressure", "method": {"name": "r²SCAN+rVV10, from cells of slightly less and more volume with the shape and atoms relaxed, at 0 K", "program": "dft", "known_error": "In our tests of r²SCAN on nine mostly stiff crystals without moments, the gap's dE/d ln V was on average 1.0 eV from the measured one and its dE/dP 7 meV per GPa, though a soft crystal's error per GPa can be many times that."}, "notes": ["Its molecules, chains or layers are only weakly bound to one another, so the modulus, and any slope per GPa, is rough.", "The remaining notes are on the crystal's structure and ground state.", "The gap of a halide in r²SCAN+rVV10 is typically 25 to 35% too narrow, by our tests."], "caution": "Some of these results are doubtful; see the notes after them.", "values": {"gap_slope_with_pressure_meV_per_GPa": -33.3, "gap_slope_with_log_volume_eV": 0.69, "least_direct_gap_slope_with_log_volume_eV": null, "hydrostatic_bulk_modulus_GPa": 20.9}, "structure": {"cell": {"a": 3.833, "c": 17.45}, "sites": [["Cd", "3a", 0, 0, 0], ["Cl", "6c", 0, 0, 0.2511]], "relaxed_in": "r²SCAN+rVV10", "starting_structure": "a measured one from the Crystallography Open Database"}, "ground_state": {"method": "r²SCAN+rVV10", "program": "dft", "energy_above_hull_meV_per_atom": 0, "band_gap_eV": 4.11, "magnetic_order": "none"}, "notes_on_the_results": {"notes": ["With 2% less and more volume (steps of 0.02 in ln V), and the shape and atoms relaxed, the pressure changes by +0.46 and −0.37 GPa, which is a bulk modulus of 20.9 GPa. Each 1% of volume changes a by 0.14% and c by 0.72%.", "The r²SCAN+rVV10 gap changes by −13 meV when squeezed and by +14 meV when stretched, so dE/d ln V is 0.69 eV and dE/dP is −33.3 meV per GPa.", "The least direct gap changes by −15 meV when squeezed and by −22 meV when stretched. Those make no single slope. The squeezed side alone gives a dE/d ln V of 0.76 eV and the stretched side −1.12, and neither counts as a result.", "A slope of under 1 eV in the volume is within the method's error, so even its sign is unsure."]}, "run_times": {"this_property": ["r²SCAN+rVV10 relaxation in a fixed cell, 5 runs (3 atoms, 500 k-points): from 8 s (1 step) to 11 s (3 steps) on 4 vCPUs (AMD EPYC), summing to 47 s.", "r²SCAN+rVV10 single point with band energies, 3 runs (3 atoms, bands at 35 k-points): from 5 s (196 k-points) to 5 s (108 k-points) on 4 vCPUs (AMD EPYC), summing to 15 s.", "Together these used 4.1 vCPU-minutes."]}}